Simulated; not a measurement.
{"material": "Pm-3m FeCo(110) on Pnma Pd₃B(001)", "family": "joints between two conductors", "design": {"substrate": "Pd3B", "film": "FeCo", "fit": 1}, "method": "One abrupt interface between two stoichiometric slabs in vacuum, at 0 K, with the film strained to the substrate. Each crystal was relaxed beforehand in r²SCAN+rVV10 in VASP. The learned potential PET-MAD ranked its faces and endings, and with D3 chose the arrangement, and but for a ferromagnet set the film's thinning and inner displacements and each slab's far face, which DFT holds as they are. r²SCAN+rVV10 in our DFT code (PAW, 480 eV, dipole correction) relaxed up to 6 Å on each side of the interface, and the same atoms of each slab alone, for up to three pairs of endings. The values are those of the pair with the highest work of separation less what its two cuts cost in the potential.", "check_against_measurements": {"summary": "The works were compared with published values for 30 pairs. The 6 pairs of solid elements, whose values rest on estimated surface energies, were 0.27 J/m² off (root mean square), but the 24 of a metal on a carbide, nitride or boride, mostly measured as liquid drops and then raised by 28% (the median by which the solid metals' calculated surface energies exceed their liquids' measured surface tensions), were 1.3 J/m² too high on average, and their differences hardly beat predicting none (1.15 against 1.26 J/m²). The work functions of 41 faces, nearly all of elements, were 0.31 eV off, and 0.11 eV too low on average. Works between other compounds, and the distance, are unchecked. About a fifth of the library was added after this comparison: most of its magnets, ordered alloys and semimetals, every crystal of over 24 atoms, and those with Pr, Nd or a noble gas.", "properties": {"work of separation": {"bar": "missed, with an error in a change of 1.18 J/m², against a bar of 0.45 and 1.44 for predicting no change", "least_change_taken_as_resolved": "1.45 J/m²"}, "contact potential": {"bar": "missed, with an error in a change of 0.41 eV, against a bar of 0.30 and 0.82 for predicting no change", "least_change_taken_as_resolved": "0.45 eV"}}}, "warnings": ["Nothing tests whether the two crystals would react, or whether this interface could be grown. Other faces, endings or oxygen contents can give very different values."], "substrate": {"formula": "Pd3B", "space_group": "Pnma", "lattice_lengths_A": [5.474, 7.608, 4.852], "face": "(001)", "cells_in_the_ending": 1, "outer_planes_before_relaxing": "B, Pd₃ at 0.5 Å, Pd₃ at 1.3 Å, B at 1.8 Å", "bare_work_function_eV": 5.0}, "film": {"formula": "FeCo", "space_group": "Pm-3m", "lattice_lengths_A": [2.828, 2.828, 2.828], "face": "(110)", "cells_in_the_ending": 1, "outer_planes_before_relaxing": "FeCo, FeCo at 2.0 Å", "bare_work_function_eV": 5.19}, "fit": "4 cells of FeCo(110) on 1 of Pd₃B(001), with [001] along [100], in 41.6 Å² and 88 atoms; the film is strained by −3.2% and −4.9% in the plane and +4.5% along its normal", "values": {"work_of_separation_J_per_m2": 4.01, "shortest_distance_across_A": 2.05, "contact_potential_eV": 0.19}, "standard_errors": {}, "definitions": {"work_of_separation_J_per_m2": "The energy to part the interface into two relaxed slabs, with the film still strained.", "shortest_distance_across_A": "The shortest distance between an atom of the substrate and one of the film.", "contact_potential_eV": "The film's work function less the substrate's, on the bare faces that join."}, "search": ["the learned potential PET-MAD, with D3's dispersion, relaxed 32 placings, and has a work of separation of 4.16 J/m² for this one", "Pd₃B ends, before relaxing and in one cell of its face, in B, Pd₃ at 0.5 Å, Pd₃ at 1.3 Å, B at 1.8 Å", "FeCo ends, before relaxing and in one cell of its face, in FeCo, FeCo at 2.0 Å", "the potential has no spin, and was given Cr in place of Fe and Ni in place of Co", "in the search, ferromagnetic FeCo kept its bulk's structure throughout"], "other_endings": [], "bonding": "shortest distance across 2.05 Å (Co–B, the film's atom first); contacts within 1.17 times their covalent radii and 0.7 Å of both atoms' shortest: Co–B 4.8 per nm² at 2.05–2.09 Å, Fe–B 4.8 per nm² at 2.36–2.37 Å, Fe–Pd 28.8 per nm² at 2.54–2.92 Å, Co–Pd 14.4 per nm² at 2.55–2.83 Å", "structure": {"cell_A": [[5.474, 0.0, 0.0], [0.0, 7.608, 0.0], [0.0, 0.0, 35.84]], "symbols": "B Pd Pd Pd Pd Pd Pd B B Pd Pd Pd Pd Pd Pd B B Pd Pd Pd Pd Pd Pd B B Pd Pd Pd Pd Pd Pd B B Pd Pd Pd Pd Pd Pd B Fe Co Fe Co Fe Co Fe Co Fe Co Fe Co Fe Co Fe Co Fe Co Fe Co Fe Co Fe Co Fe Co Fe Co Fe Co Fe Co Fe Co Fe Co Fe Co Fe Co Fe Co Fe Co Fe Co Fe Co", "substrate_atoms": 40, "positions_from_the_learned_potential_A": [[0.41, 5.71, 6.62], [2.97, 1.9, 6.54], [4.43, 7.11, 6.55], [4.43, 4.3, 6.54], [1.75, 7.1, 7.17], [1.75, 4.31, 7.18], [0.22, 1.9, 7.34], [3.28, 5.71, 7.74], [2.07, 1.9, 8.36], [5.23, 5.7, 8.85], [3.69, 0.55, 8.96], [3.69, 3.25, 8.96], [0.97, 0.54, 9.67], [0.97, 3.27, 9.67], [2.51, 5.7, 9.74], [4.87, 1.9, 10.2], [0.6, 5.71, 10.83], [2.94, 1.9, 11.28], [4.49, 7.07, 11.36], [4.49, 4.35, 11.36], [1.77, 7.08, 12.05], [1.77, 4.33, 12.05], [0.18, 1.9, 12.15], [3.34, 5.71, 12.53], [2.13, 1.88, 13.23], [5.25, 5.69, 13.7], [3.67, 0.53, 13.9], [3.66, 3.25, 13.9], [0.93, 0.52, 14.41], [0.93, 3.27, 14.41], [2.55, 5.7, 14.49], [4.83, 1.9, 15.03], [0.64, 5.7, 15.58], [3.3, 1.89, 16.54], [4.67, 7.06, 16.44], [4.67, 4.33, 16.43], [1.9, 7.12, 16.71], [1.9, 4.27, 16.71], [0.54, 1.89, 16.79], [3.34, 5.69, 17.39], [3.32, 5.7, 29.3], [4.69, 7.6, 29.3], [3.32, 7.6, 27.21], [4.69, 5.7, 27.21], [3.32, 5.7, 25.12], [4.69, 7.6, 25.12], [3.32, 7.6, 23.03], [4.69, 5.7, 23.03], [3.32, 5.7, 20.94], [4.69, 7.6, 20.94], [3.32, 7.6, 18.85], [4.69, 5.7, 18.85], [3.32, 1.89, 29.3], [4.69, 3.8, 29.3], [3.32, 3.8, 27.21], [4.69, 1.89, 27.21], [3.32, 1.89, 25.12], [4.69, 3.8, 25.12], [3.32, 3.8, 23.03], [4.69, 1.89, 23.03], [3.32, 1.89, 20.94], [4.69, 3.8, 20.94], [3.32, 3.8, 18.85], [4.69, 1.89, 18.85], [0.58, 5.7, 29.3], [1.95, 7.6, 29.3], [0.58, 7.6, 27.21], [1.95, 5.7, 27.21], [0.58, 5.7, 25.12], [1.95, 7.6, 25.12], [0.58, 7.6, 23.03], [1.95, 5.7, 23.03], [0.58, 5.7, 20.94], [1.95, 7.6, 20.94], [0.58, 7.6, 18.85], [1.95, 5.7, 18.85], [0.58, 1.89, 29.3], [1.95, 3.8, 29.3], [0.58, 3.8, 27.21], [1.95, 1.89, 27.21], [0.58, 1.89, 25.12], [1.95, 3.8, 25.12], [0.58, 3.8, 23.03], [1.95, 1.89, 23.03], [0.58, 1.89, 20.94], [1.95, 3.8, 20.94], [0.58, 3.8, 18.85], [1.95, 1.89, 18.85]], "relaxed_positions_A": [[0.41, 5.71, 6.62], [2.97, 1.9, 6.54], [4.43, 7.11, 6.55], [4.43, 4.3, 6.54], [1.75, 7.1, 7.17], [1.75, 4.31, 7.18], [0.22, 1.9, 7.34], [3.28, 5.71, 7.74], [2.07, 1.9, 8.36], [5.23, 5.7, 8.85], [3.69, 0.55, 8.96], [3.69, 3.25, 8.96], [0.97, 0.54, 9.67], [0.97, 3.27, 9.67], [2.51, 5.7, 9.74], [4.87, 1.9, 10.2], [0.6, 5.71, 10.83], [2.94, 1.9, 11.28], [4.49, 7.07, 11.36], [4.49, 4.35, 11.36], [1.76, 7.08, 12.06], [1.76, 4.34, 12.06], [0.19, 1.9, 12.15], [3.34, 5.71, 12.54], [2.13, 1.89, 13.24], [5.26, 5.7, 13.68], [3.68, 0.55, 13.9], [3.68, 3.24, 13.9], [0.94, 0.53, 14.44], [0.94, 3.26, 14.43], [2.57, 5.7, 14.48], [4.84, 1.9, 15.09], [0.65, 5.7, 15.56], [3.27, 1.9, 16.57], [4.67, 7.05, 16.44], [4.66, 4.34, 16.43], [1.9, 7.09, 16.72], [1.9, 4.31, 16.72], [0.52, 1.9, 16.85], [3.35, 5.7, 17.43], [3.34, 5.69, 29.21], [4.7, 7.6, 29.21], [3.34, 7.6, 27.12], [4.7, 5.69, 27.12], [3.34, 5.69, 25.03], [4.7, 7.6, 25.03], [3.33, 7.6, 22.99], [4.7, 5.69, 22.99], [3.34, 5.69, 20.95], [4.7, 7.59, 20.94], [3.36, 7.62, 18.81], [4.71, 5.69, 18.97], [3.34, 1.89, 29.21], [4.7, 3.79, 29.21], [3.34, 3.79, 27.12], [4.7, 1.89, 27.12], [3.34, 1.89, 25.03], [4.7, 3.79, 25.03], [3.33, 3.79, 22.99], [4.7, 1.89, 22.99], [3.33, 1.89, 20.96], [4.7, 3.79, 20.94], [3.36, 3.77, 18.8], [4.68, 1.89, 19.03], [0.6, 5.69, 29.21], [1.97, 7.6, 29.21], [0.6, 7.6, 27.12], [1.97, 5.69, 27.12], [0.6, 5.69, 25.03], [1.97, 7.6, 25.03], [0.6, 7.6, 22.99], [1.97, 5.69, 22.99], [0.6, 5.7, 20.95], [1.97, 7.6, 20.94], [0.57, 7.61, 18.82], [1.97, 5.7, 19.01], [0.6, 1.89, 29.21], [1.97, 3.79, 29.21], [0.6, 3.79, 27.12], [1.97, 1.89, 27.12], [0.6, 1.89, 25.03], [1.97, 3.79, 25.03], [0.6, 3.79, 22.99], [1.97, 1.89, 22.99], [0.6, 1.89, 20.94], [1.97, 3.79, 20.94], [0.57, 3.78, 18.82], [1.99, 1.89, 19.0]], "largest_force_eV_per_A": 0.048}, "run_times": ["structure search with the learned potential PET-MAD and D3 (88 atoms): 117 s on 16 vCPUs (AMD EPYC).", "r²SCAN+rVV10 relaxation of a slab in our DFT code, 3 runs (40 to 88 atoms): 48 to 855 s each on 16 vCPUs (AMD EPYC, Intel Xeon).", "r²SCAN+rVV10 single point of a slab in our DFT code, 3 runs (40 to 88 atoms): 32 to 999 s each on 16 vCPUs (AMD EPYC, Intel Xeon)."]}